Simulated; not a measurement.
{"formula": "Ni4Cu2Zn3", "space_group": "C2/m", "property": "optical response and colour of a metal", "method": {"name": "r²SCAN", "program": "dft", "known_error": "In our tests on 21 metals, its reflectance near 633 nm missed the measured one by 4 percentage points in the median, but by 19 to 28 in copper, TiN and AuAl₂, and in an earlier test by 38 in VN."}, "notes": ["The spectrum is that of independent particles, without local fields or spin–orbit coupling. The free electrons' damping isn't calculated, but taken as 0.1 eV. The transitions between bands are smeared by 0.1 eV, and their lifetimes, which would smooth peaks and dips, are left out.", "A reflectance is a flat surface's at normal incidence, and the colour is that of its mirror reflection in daylight. They and ε are means over polarisations. The film is free-standing and has that mean ε, and the sunlight is AM1.5G. The sphere is far smaller than the wavelength, and a value for a range is a mean over photon energy.", "r²SCAN puts the filled d bands of Cu too high, so any transitions from them begin too low, in a true metal by some tenths of an eV.", "The lowest plasmon is taken as the first energy at which ε₁ rises through zero with an ε₂ under 2, or under 5 if that zero is sharp. The strongest peak of energy loss can lie far higher. Over 8 eV ε₁ often grazes zero, so the plasmon can be many eV wide, and another zero could have counted. Its energy hasn't been tested against measurement."], "values": {"unscreened_plasma_energy_of_free_electrons_eV": 5.16, "least_unscreened_plasma_energy_over_polarisations_eV": 4.85, "polarisation_of_plasmon_and_onset": "in the direction in which the crystal conducts best", "lowest_plasmon_eV": 11.42, "interband_onset_eV": null, "reflectance_percent": {"450 nm": 51, "550 nm": 54, "633 nm": 60, "650 nm": 61}, "permittivity_at_633_nm": {"ε1": -6.8, "ε2": 15}, "interband_ε2": {"0.5 eV": 65, "0.75 eV": 39, "1 eV": 32, "1.25 eV": 24, "1.5 eV": 20, "2 eV": 15, "3 eV": 12, "5 eV": 7.9}, "plasmonic_quality_−ε1/ε2_at_633_nm": 0.44, "colour_CIELAB": {"L*": 79, "a*": 2, "b*": 4, "C*": 5}, "sunlight_absorbed_by_an_opaque_piece_percent": 35, "daylight_through_a_10_nm_film_percent": 30, "width_of_hyperbolic_range_eV": 0.0, "absorption_of_a_small_sphere_in_water_um2_per_um3": {"400 to 700 nm": 19, "700 to 1350 nm": 5.1}, "mean_interband_ε2_from_800_to_2500_nm": 33}, "structure": {"cell": {"a": 7.906, "b": 3.632, "c": 7.525, "beta": 107.71}, "sites": [["Ni", "4i", 0.0009, 0, 0.3328], ["Ni", "4i", 0.3341, 0, 0.1098], ["Cu", "4i", 0.3317, 0, 0.7791], ["Zn", "2a", 0, 0, 0], ["Zn", "4i", 0.3349, 0, 0.4379]], "relaxed_in": "r²SCAN", "starting_structure": "a calculated one from the Alexandria database"}, "ground_state": {"method": "r²SCAN", "program": "dft", "energy_above_hull_meV_per_atom": 64, "magnetic_order": "none"}, "notes_on_the_results": {"notes": ["The free electrons' plasma energy is 5.16 eV (5.7 at 18° from a, 4.9 along b and 4.8 at 36° from c). The plasmon is given for light polarised in the direction in which the crystal conducts best. That polarisation's ε₁ first rises through zero at 4.33 eV, but with an ε₂ of 7.4 that is too damped to count as a plasmon. The lowest zero that is sharp, or has little loss, is the plasmon at 11.42 eV.", "For light polarised in the direction in which the crystal conducts best, the ε₂ of the transitions between bands is already over 1 at 0.3 eV, the lowest energy that is looked at, so no onset is given. A clear window, in which it stays under 1 just above the plasmon, is looked for only where the plasmon lies under 5 eV.", "At 633 nm, depending on the polarisation, the reflectance runs from 58 to 63%, a contrast of 5 points.", "The absorption of a small sphere of it in water has no strong, clear peak between 0.5 and 5 eV, but rises to 67 μm² per μm³ by 5 eV. The sphere's plasmon needs ε₁ near −3.5 and a small ε₂.", "From 4.33 eV to 4.67 eV, ε₁ is negative for one polarisation and positive for another. But to count as hyperbolic it has to be larger in size than ε₂ in both, and no such range is 0.05 eV wide. Within that stretch it comes nearest at 4.56 eV, where ε is −2.0 + 8.0i at 28° from c and 0.79 + 8.5i at 11° from a."]}, "run_times": {"this_property": ["r²SCAN single point with independent-particle optics (9 atoms, 576 k-points, 288-point k-mesh for the optics, 130 bands, k·p interpolation between the k-points): 2.2 min on 4 vCPUs (AMD EPYC)."]}}